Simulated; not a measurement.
{"formula": "BaGeO3", "space_group": "Pm-3m", "property": "relaxed structure and formation energy", "method": {"name": "r²SCAN", "program": "dft", "known_error": "On oxides and halides in our tests, it missed measured formation enthalpies by 0.07 eV per atom and volumes by 1% on average. Its competing phases and elements may have used any of our builds. Put on one zero, their energies agreed within 0.13 meV per atom in nine of ten, but about one magnetic run in fifty ended in another state."}, "notes": ["The hull is built from a list of measured and predicted phases of these elements, in the same method. Most of those were relaxed by a learned potential and then loosely by DFT, which in a few left the potential's cell as it was.", "The formation energy is relative to bcc Ba, diamond Ge and O₂ molecules.", "The relaxed crystal is itself among the listed phases, one from the Materials Project."], "caution": "Some of these results are doubtful; see the notes after them.", "values": {"formation_energy_eV_per_atom": -2.306, "energy_above_hull_meV_per_atom": 196, "cohesive_energy_eV_per_atom": 5.19, "band_gap_eV": 0.0, "states_at_fermi_level_per_eV_per_atom": 0.007, "unenhanced_sommerfeld_coefficient_mJ_per_K2_per_mol_of_atoms": 0.017, "density_g_per_cm3": 7.13, "volume_Å3_per_atom": 12.02, "magnetic_order": "none", "dimensions_of_bonding": 3, "is_polar": false, "nearest_neighbours_Å": {"Ge–O": 1.96, "Ba–O": 2.77}, "neighbours": {"Ba": "12 O at 2.77 Å [BaO₁₂ cuboctahedron]", "Ge": "6 O at 1.96 Å [GeO₆ octahedron]", "O": "2 Ge at 1.96 Å (180° apart) and 4 Ba at 2.77 Å"}, "shortest_distances_of_other_pairs_Å": {"Ba–Ge": 3.39, "Ba–Ba": 3.92, "Ge–Ge": 3.92}, "lowest_mixture_of_other_formulas": [{"formula": "Ba2GeO4", "space_group": "P2_1/c", "share_of_atoms": 0.6, "formation_energy_eV_per_atom": -2.717, "structure_is_from": "the Materials Project"}, {"formula": "BaGe4O9", "space_group": "P321", "share_of_atoms": 0.4, "formation_energy_eV_per_atom": -2.097, "structure_is_from": "the Materials Project"}], "energy_above_that_mixture_meV_per_atom": 163}, "measured": ["Measured on BaGeO3 (hexagonal): density 4.73 g/cm³."], "structure": {"cell": {"a": 3.917}, "sites": [["Ba", "1a", 0, 0, 0], ["Ge", "1b", 0.5, 0.5, 0.5], ["O", "3c", 0, 0.5, 0.5]], "relaxed_in": "r²SCAN", "before_relaxation": {"source": "a guess, made by putting other elements into a known structure and scaling its cell", "space_group": "Pnma", "cell": {"a": 5.63, "b": 7.912, "c": 5.586}, "sites": [["Ba", "4c", 0.0399, 0.25, 0.4917], ["Ge", "4a", 0, 0, 0], ["O", "4c", 0.484, 0.25, 0.5737], ["O", "8d", 0.2121, 0.5384, 0.7104]]}}, "notes_on_the_results": {"notes": ["DFT reaches this structure both by itself and after a learned potential has taken the relaxation's first steps. No distortion of lower symmetry was looked for, except any that an order of spins or orbitals brings, so the crystal may be unstable against one.", "The states at the Fermi level are averaged over about 0.1 eV. The mesh of k-points doesn't resolve so few, so they and the Sommerfeld coefficient are only rough.", "The crystal's relaxation began in space group Pnma with 20 atoms in the primitive cell, and ended within 0.03 Å of the higher symmetry of space group Pm-3m.", "Through its 12 O, Ba shares faces with 6 Ba and 8 Ge, and corners with 12 Ba. Through its 6 O, Ge shares faces with 8 Ba, and corners with 6 Ge (Ge–O–Ge 180°).", "The crystal lies 196 meV per atom above another structure of this formula, one from OQMD in space group C2/c. That structure has a formation energy of −2.502 eV per atom and 18.3 Å³ per atom, and is listed with 30 atoms in its primitive cell. On its own mesh of k-points, that structure's gap is 4.3 eV in r²SCAN.", "Another structure of this formula, one from the Materials Project in space group P2_12_12_1, lies 181 meV per atom below the crystal.", "No moments survive from a start with parallel spins.", "It has no gap, as the valence and conduction bands overlap, by at least 0.10 eV.", "Its bands, in r²SCAN, touch or overlap only slightly, and that functional can close a real gap."]}, "run_times": {"relaxation_and_ground_state": ["The learned potential PET-MAD, first guess at the structure, which DFT may not use (20 atoms): 16 s on 4 vCPUs (AMD EPYC).", "r²SCAN single point, 8 runs: from 6 s (5 atoms, 128 k-points, spin-polarised) to 23 s (20 atoms, 36 k-points, spin-polarised) on 4 vCPUs (AMD EPYC), summing to 91 s.", "r²SCAN relaxation, 4 runs (20 atoms): from 9 s (72 k-points, 2 steps) to 22 s (72 k-points, 7 steps) on 16 vCPUs (AMD EPYC), summing to 58 s.", "r²SCAN relaxation, 2 runs: 7 s (5 atoms, 686 k-points, 3 steps) and 13 s (20 atoms, 24 k-points, 5 steps) on 4 vCPUs (AMD EPYC).", "r²SCAN single point with band energies, 3 runs (5 atoms, 686 k-points): from 6 s (bands at 11 k-points) to 15 s (bands at 416 k-points) on 4 vCPUs (AMD EPYC), summing to 30 s.", "Together these used 26 vCPU-minutes."]}}